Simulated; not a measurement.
{"subject": "Diffusion of one Pt adatom on Ag(100)", "series": ["Adatoms on Ag(100), in which the adatom changes", "Pt adatoms on metals' fcc (100) faces, in which the substrate's metal changes"], "substrate": "The cell has Ag₈₀ and one adatom, in 11.53 × 11.53 Å at 90°, and is 23.7 Å high. It was cut from the fcc crystal (a = 4.077 Å in r²SCAN+rVV10), with close-packed rows along x, and its lowest 32 atoms are held. The clean slab was relaxed in each semilocal method, also from one random shake, which found nothing lower by over 0.02 eV. No other reconstruction was tried, whatever the real face does.", "method": {"r²SCAN+rVV10": "Plane-wave PAW in the DFT code, with a cutoff of 570 eV (the middle of a smooth one), 3 × 3 k-points centred on Γ, Gaussian smearing of 0.15 eV extrapolated to zero, and a dipole correction. Sites and saddles were run without spin, unless a test of each found a lower magnetic state. Each site and saddle is converged to 0.03 eV/Å on DFT's own forces, and each saddle's DFT curvature along its path is negative or nearly zero, unless a doubt says otherwise. Forces had an SCF tolerance of 1e-6 eV an atom, which is looser than the default. Each energy had the default, and the program's search for lower electronic states.", "PBEsol": "Converged in the same way at its own lattice constant (-0.6%), with a cutoff of 420 eV. Its points began at r²SCAN+rVV10's, and it had no search of its own for other sites or paths.", "RPBE": "Converged in the same way at its own lattice constant (+3.3%), with a cutoff of 420 eV. Its points began at r²SCAN+rVV10's, and it had no search of its own for other sites or paths.", "search": "The learned potential PET-MAD-S v1.6.0, corrected to this case's 14 r²SCAN+rVV10 points, proposed the structures. From 4 unlike places it found 1 site and traced 1 path between sites, and 2 exchanges with one surface atom, of which DFT followed the lowest if it came within about 0.6 eV of the hops. Every energy here is DFT's, but which sites a saddle joins, and the stability of each point in other directions, rest on that corrected potential.", "left_out": "The energies have no zero-point or thermal part, and no spin–orbit coupling. The cell is neutral, and the surface has no defects but those named."}, "known_errors": ["Against 87 measured barriers on flat faces, mostly of metals, r²SCAN+rVV10's median error is 26% (0.08 eV), more often too high than too low, which misses our mark of 20%. Between cases that share an adatom or a substrate and differ by over 0.1 eV, it has the right order in 169 of 186 pairs, with a mean error of 47% of the mean difference. The measurements have errors too, and those of different laboratories sometimes differ severalfold. On the 67 that all three have, the median errors are 25% in r²SCAN+rVV10, 26% in PBEsol and 19% in RPBE.", "Against 26 measured adsorption energies of metal atoms, nearly all on metals, r²SCAN+rVV10's median error is 26% (0.53 eV; always guessing the measured median gives 15%), and it binds too strongly in 21. That misses our mark of 10%.", "A harder search from other starts, begun on another potential, was made for 24 random cases of this sort. It changed none of 31 barriers by over 0.03 eV, and 2 more had a value in only one of the searches. Rearranged structures are only met by chance, and it met one over 0.1 eV below the usual search's lowest in 1 of those cases. In one its lowest site was 1.6 eV (20%) higher.", "In 15 random cases on flat metals, two more layers with a finer k-mesh and more vacuum changed barriers by a mean of 0.01 eV (2% of their mean size) and at most 0.03 eV, and adsorption energies by a mean of 0.04 eV (1% or less of their mean size) and at most 0.14 eV. In 1 case the larger cell gave no barrier. In one more the two cells' lowest sites were unlike structures, 2.8 eV apart.", "In 11 random cases on flat metals, a wider cell changed barriers by a mean of 0.01 eV (3% of their mean size) and at most 0.07 eV, and adsorption energies by a mean of 0.04 eV (1% of their mean size) and at most 0.11 eV. In one more the two cells' lowest sites were unlike structures, 1.1 eV apart."], "meanings": "An adsorption energy is from the clean slab and the free atom, and is negative where the atom binds. A barrier for hopping is the highest saddle on the lowest route that was found from the adatom's lowest site to a copy of it, less that site's energy. A structure counts as rearranged, and not as a site, if an atom of the slab has left its place, or if the adatom lies over 2 Å below where it would touch the slab from above (by covalent radii). In an exchange the adatom takes a surface atom's place, and that atom becomes the adatom. Its barrier also counts from the lowest site.", "energies_eV": {"barrier for hopping, in the easiest direction": {"r²SCAN+rVV10": 1.121, "PBEsol": 1.145, "RPBE": 0.966}, "barrier for exchange with a surface atom": {"r²SCAN+rVV10": 0.456, "PBEsol": 0.513, "RPBE": 0.357}, "adsorption energy": {"r²SCAN+rVV10": -4.664, "PBEsol": -4.878, "RPBE": -3.691}}, "agreement_between_methods": ["The barrier for hopping spans 0.179 eV among these 3 methods, or 17% of their mean size.", "The adsorption energy spans 1.187 eV among these 3 methods, or 27% of their mean size.", "Of the easiest hop and exchange, exchange is lower in r²SCAN+rVV10, PBEsol and RPBE.", "They agree on the sign of each energy that more than one of them gives."], "rates_per_second": {"about": "At 25, 100, 250 and 400 °C, for crossing one copy of that saddle from the site that its barrier counts from, by transition-state theory with no tunnelling or recrossing. Every method takes r²SCAN+rVV10's prefactors, which treat the adatom alone, on a held slab, as a quantum harmonic oscillator. The prefactors haven't been checked against measurements, and an error of 0.1 eV in a barrier changes a rate 49-fold at 25 °C and 5.6-fold at 400 °C.", "hopping, in the easiest direction": {"prefactor": "2.5e12, 2.5e12, 2.5e12, 2.5e12 (from vibrations of 2.9, 2.9 and 3.2 THz at the site, and 2.9 and 3.8 THz across the saddle)", "r²SCAN+rVV10": "2.8e-7, 1.8e-3, 3.9e1, 9.9e3", "PBEsol": "1.1e-7, 8.4e-4, 2.3e1, 6.6e3", "RPBE": "1.2e-4, 2.2e-1, 1.2e3, 1.4e5", "fastest_over_slowest": "1.1e3, 2.6e2, 53, 22"}, "exchange with a surface atom": {"prefactor": "2.5e12, 2.5e12, 2.5e12, 2.5e12 (assumed to be that for hopping in the easiest direction, so these rates may be tenfold off or more)", "r²SCAN+rVV10": "4.8e4, 1.7e6, 9.9e7, 9.5e8", "PBEsol": "5.2e3, 2.9e5, 2.8e7, 3.5e8", "RPBE": "2.3e6, 3.7e7, 8.9e8, 5.2e9", "fastest_over_slowest": "4.3e2, 1.3e2, 32, 15"}}, "routes_in_r²SCAN+rVV10": {"barrier for hopping, in the easiest direction": "Routes of this height span the whole plane. On the corrected potential one of them has 1 move, of 2.9 Å, and advances by (0.0, 2.9) Å.", "barrier for exchange with a surface atom": "On the corrected potential the Ag atom that is pushed out ends 3.9 Å from where the adatom was."}, "sites_and_saddles_in_r²SCAN+rVV10": {"lowest site": {"place": "a fourfold hollow", "nearest_neighbours_A": "4 Ag at 2.64", "height_over_the_clean_slab's_outermost_atom_A": 1.56, "most_displaced_atom_of_the_slab": "Ag, by 0.12 Å", "adatom's_Bader_charge_e": -0.47, "adatom's_Hirshfeld_moment_muB": 0.0, "change_in_the_work_function_eV": 0.17, "atoms_around_the_adatom_A": "Pt 0.00 0.00 0.00; Ag -1.52 1.52 -1.52; Ag -1.52 -1.52 -1.52; Ag 1.52 -1.52 -1.52; Ag 1.52 1.52 -1.52; Ag 0.00 0.00 -3.50"}, "saddle of the hop": {"energy_over_the_lowest_site_eV": 1.121, "place": "a bridge", "nearest_neighbours_A": "2 Ag at 2.53", "height_over_the_clean_slab's_outermost_atom_A": 1.81, "most_displaced_atom_of_the_slab": "Ag, by 0.23 Å", "adatom's_Bader_charge_e": -0.46, "adatom's_Hirshfeld_moment_muB": 0.0, "change_in_the_work_function_eV": 0.19, "adatom's_rough_share_of_the_motion_along_the_path": 0.9, "atoms_around_the_adatom_A": "Pt 0.00 0.00 0.00; Ag -1.62 0.00 -1.94; Ag 1.63 0.00 -1.94; Ag -1.43 2.82 -1.72; Ag -1.43 -2.82 -1.72; Ag 1.43 -2.82 -1.72; Ag 1.43 2.82 -1.72; Ag 0.00 -1.45 -3.83; Ag 0.00 1.45 -3.83"}, "saddle of the exchange": {"energy_over_the_lowest_site_eV": 0.456, "nearest_neighbours_A": "3 Ag at 2.57, 1 Ag at 2.73, 1 Ag at 2.76", "height_over_the_clean_slab's_outermost_atom_A": 0.84, "most_displaced_atom_of_the_slab": "Ag, by 1.41 Å, with its neighbours 1 Pt at 2.57, 2 Ag at 2.61, 1 Ag at 2.89, 1 Ag at 2.93 Å", "adatom's_Bader_charge_e": -0.51, "adatom's_Hirshfeld_moment_muB": 0.0, "change_in_the_work_function_eV": 0.2, "adatom's_rough_share_of_the_motion_along_the_path": 0.42, "atoms_around_the_adatom_A": "Pt 0.00 0.00 0.00; Ag -1.25 2.09 -0.82; Ag 2.09 -1.25 -0.82; Ag -1.82 -1.82 0.00; Ag 1.85 1.85 -0.77; Ag 0.36 0.36 -2.71; Ag -2.48 0.44 -2.78; Ag 0.44 -2.48 -2.79"}, "end of the exchange": {"nearest_neighbours_A": "1 Ag at 2.68, 1 Ag at 2.76, 1 Ag at 2.77, 2 Ag at 2.78, 2 Ag at 2.81, 2 Ag at 2.91", "height_over_the_clean_slab's_outermost_atom_A": -0.17, "most_displaced_atom_of_the_slab": "Ag, by 2.55 Å, with its neighbours 1 Pt at 2.68, 2 Ag at 2.73, 1 Ag at 2.79 Å", "place": "in the place of the atom that it pushed out", "adatom's_Bader_charge_e": -0.53, "adatom's_Hirshfeld_moment_muB": 0.0, "change_in_the_work_function_eV": -0.09, "atoms_around_the_adatom_A": "Pt 0.00 0.00 0.00; Ag -1.32 -1.32 1.92; Ag 1.44 1.44 -1.86; Ag -1.46 -1.46 -1.85; Ag -1.46 1.46 -1.86; Ag 1.46 -1.46 -1.86; Ag 2.81 -0.01 0.18; Ag -0.01 2.81 0.18; Ag 0.06 -2.90 0.18; Ag -2.90 0.06 0.18; Ag 0.00 0.00 -3.88; Ag 2.88 2.88 0.17; Ag -2.89 -2.89 0.22; Ag -2.89 2.92 0.17; Ag 2.92 -2.89 0.17"}}, "clean_surface": {"work_function_eV": {"r²SCAN+rVV10": 4.29, "PBEsol": 4.39, "RPBE": 4.06}, "top_layer's_d_band_centre_from_the_Fermi_level_eV": {"r²SCAN+rVV10": {"Ag": -4.38}}}, "free_atom": {"moment_muB": {"r²SCAN+rVV10": 2.0, "PBEsol": 2.0, "RPBE": 2.0}, "has_fractional_occupations_in": ["PBEsol"]}, "run_times": ["r²SCAN+rVV10 relaxation of a bulk metal in the DFT code (1 atoms): 8 s on 8 vCPUs (AMD EPYC).", "r²SCAN+rVV10 relaxation of a clean slab (80 atoms): 456 s on 16 vCPUs (AMD EPYC).", "search for sites and paths on the learned potential PET-MAD-S v1.6.0 (81 atoms): 113 s on 8 vCPUs (Intel Xeon).", "r²SCAN+rVV10 single points that steer the search in the DFT code, 4 runs (81 atoms): 13 to 25 s each on one H100.", "search for sites and paths on the learned potential PET-MAD-S v1.6.0, corrected to the DFT points so far, 2 runs (81 atoms): 174 to 205 s each on 8 vCPUs (Intel Xeon).", "r²SCAN+rVV10 points that settle a minimum, and its search for lower states, in the DFT code, 2 runs (81 atoms): 48 to 52 s each on one H100.", "r²SCAN+rVV10 points that settle a saddle, and its search for lower states, in the DFT code, 2 runs (81 atoms): 54 to 64 s each on one H100.", "r²SCAN+rVV10 single point of a clean slab, with the search for lower states, in the DFT code (80 atoms): 40 s on one H100.", "r²SCAN+rVV10 states of a free atom in the DFT code (1 atoms): 323 s on 8 vCPUs (AMD EPYC).", "r²SCAN+rVV10 single points for the adatom's vibrations in the DFT code, 2 runs (81 atoms): 28 to 31 s each on one H100.", "PBEsol relaxation of a bulk metal in the DFT code (1 atoms): 8 s on 8 vCPUs (AMD EPYC).", "PBEsol relaxation of a clean slab, 2 runs (80 atoms): 26 to 237 s each on 16 vCPUs (AMD EPYC).", "PBEsol single point of a clean slab, with the search for lower states, in the DFT code (80 atoms): 247 s on 16 vCPUs (AMD EPYC).", "PBEsol states of a free atom in the DFT code (1 atoms): 16 s on 8 vCPUs (AMD EPYC).", "PBEsol points that settle a minimum, and its search for lower states, in the DFT code (81 atoms): 33 s on one H100.", "PBEsol points that settle a saddle, and its search for lower states, in the DFT code, 2 runs (81 atoms): 32 to 42 s each on one H100.", "RPBE relaxation of a bulk metal in the DFT code (1 atoms): 8 s on 8 vCPUs (AMD EPYC).", "RPBE relaxation of a clean slab, 2 runs (80 atoms): 24 to 261 s each on 16 vCPUs (AMD EPYC).", "RPBE single point of a clean slab, with the search for lower states, in the DFT code (80 atoms): 280 s on 16 vCPUs (AMD EPYC).", "RPBE states of a free atom in the DFT code (1 atoms): 24 s on 8 vCPUs (AMD EPYC).", "RPBE points that settle a minimum, and its search for lower states, in the DFT code (81 atoms): 60 s on one H100.", "RPBE points that settle a saddle, and its search for lower states, in the DFT code, 2 runs (81 atoms): 38 to 71 s each on one H100."]}